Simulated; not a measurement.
{"formula": "CsPbYCl6", "space_group": "P312", "property": "spin–orbit splittings at the band edges", "method": {"name": "r²SCAN with spin–orbit coupling", "program": "dft", "known_error": "In our tests on 11 semiconductors with no atom heavier than tellurium, r²SCAN's split-off energies were typically 5% under the measured ones (in Carrier and Wei, arXiv:cond-mat/0403409), while its gaps are usually too narrow, and its spin splittings have had only one test against measurement (Sakano et al., arXiv:1205.3005)."}, "notes": ["The bands, and so the gap, were made self-consistent with spin–orbit coupling, with no atom moved.", "The ground state's gap with the coupling is from another run, whose band edges were sought in another way.", "Coordinates of k are in the reciprocal axes of the conventional cell.", "The remaining notes are on the crystal's structure and ground state.", "The gap of a halide in r²SCAN+rVV10 is typically 25 to 35% too narrow, by our tests.", "With spin–orbit coupling a gap in r²SCAN+rVV10 is usually too narrow, so it needn't be nearer the real one than the gap without."], "values": {"r²SCAN_gap_without_the_coupling_eV": 5.02, "r²SCAN_gap_with_the_coupling_eV": 4.04, "valence_top_at": "near k = (0.33, 0.33, 0.38)", "conduction_bottom_at": "near k = (0.33, 0.33, 0.25)", "valence_spin_splitting_meV": 20, "conduction_spin_splitting_meV": 240}, "structure": {"cell": {"a": 7.314, "c": 7.112}, "sites": [["Cs", "1a", 0, 0, 0], ["Pb", "1d", "1/3", "2/3", 0.5], ["Y", "1f", "2/3", "1/3", 0.5], ["Cl", "6l", 0.3917, 0.0245, 0.7175]], "relaxed_in": "r²SCAN+rVV10", "starting_structure": "a calculated one from the Alexandria database"}, "ground_state": {"method": "r²SCAN+rVV10", "program": "dft", "energy_above_hull_meV_per_atom": 58, "magnetic_order": "none"}, "notes_on_the_results": {"notes": ["Without the coupling, the conduction edge at A has three levels within 233 meV. With it, the second pair of levels there lies 1.13 eV higher than the first, and the third 1.16 eV higher. The closest fit to one threefold level has a split-off energy of 1.13 eV. That doesn't count as a value, since without the coupling another level lies only 277 meV beyond them, and may be among those pairs.", "Without the coupling, the valence edge isn't a threefold level that lies clear of the other bands, so it gets no split-off energy.", "Spins at the valence edge: the band's two branches lie 20 meV apart, with their spins along [0 0 1]. The edge is a valley away from the k-points at which time reversal makes them meet, so it has no linear coefficient. Of such points the band comes nearest to the edge at L, 55 meV lower, near which its branches part by 2αk, with α of 0.06 eV Å along [0 1 0], under 0.05 along [2 1 0], and next to nothing at right angles to both.", "Spins at the conduction edge: the band's two branches lie 236 meV apart, with their spins along [0 0 1]. The edge is a valley away from the k-points at which time reversal makes them meet, so it has no linear coefficient. Of such points the band comes nearest to the edge at A, 117 meV higher, near which its branches part by 2αk, with α of 0.11 eV Å in every direction."]}, "run_times": {"this_property": ["r²SCAN single point, 2 runs (9 atoms): 6 s (150 k-points) and 7 s (4×4×4 k-mesh) on 4 vCPUs (AMD EPYC).", "r²SCAN single point with band energies, 2 runs (9 atoms, 4×4×4 k-mesh): 7 s (bands at 11 k-points) and 25 s (bands at 34 k-points) on 4 vCPUs.", "r²SCAN+SOC single point with band energies (9 atoms, 4×4×4 k-mesh, with a search for the band edges over many further k-points): 15 s on 16 vCPUs (AMD EPYC).", "Together these used 7.0 vCPU-minutes."]}}